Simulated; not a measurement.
{"formula": "CsRb2CdH5", "space_group": "I4/mcm", "property": "point defect", "of": {"defect": "Er on Cd's site"}, "method": {"name": "r²SCAN supercell at one k-point, searched from several starting structures in PBEsol, corrected for its size, and set against HSE06's band edges, with the 4f electrons of Er held in the core, as many as Er³⁺ has", "program": "VASP 6.6.1, with our DFT code for the band edges and the permittivity, and pydefect 0.10.1 for the correction", "known_error": "This sort of defect wasn't checked systematically, but donors' levels deeper than 0.1 eV were 0.4 eV from measured ones on average, and anion vacancies' 0.6 eV; any level at which the 4f shell of Er gains or loses an electron is missing, and so is any charge that needs one; formation energies were 0.5 eV off for Schottky and Frenkel pairs, nearly all in halides, and a like calculation of neutral oxygen vacancies was 0.8 eV off."}, "notes": ["Charges from +1 to −3 were calculated, in a supercell of 72 atoms whose images lie 11.4 Å apart. There, at one mean-value k-point, away from Γ, VASP relaxed 22 defect structures with PBEsol, and then, with r²SCAN, the best at each charge that the defect held. A relaxation stops, often at its first step in the second functional, once it is predicted to gain under 4 meV more in the first or 8 meV in the second, and that gain is counted. One that runs out of steps may have up to 50 meV left. The size correction (after Kumagai and Oba) uses a static permittivity of 7.4 to 8.1 by axis.", "Each charge's spin was chosen at a k-point that splits degenerate levels, and in PBEsol unless another came close there, so a higher one may be the true one. Only the nearest neighbours are listed, so longer bonds may be left out.", "The remaining notes are on the crystal's structure and ground state.", "The gap in r²SCAN is typically 20 to 30% too narrow, by our tests."], "caution": "Some of these results are doubtful; see the notes after them.", "values": {"stable_charges": null, "transition_levels": null, "formation_energy_with_fermi_level_at_valence_band_top_eV": null, "formation_energy_with_fermi_level_in_mid_gap_eV": null}, "structure": {"cell": {"a": 8.079, "c": 12.334}, "sites": [["Cs", "4a", 0, 0, 0.25], ["Rb", "8h", 0.1804, 0.6804, 0], ["Cd", "4b", 0, 0.5, 0.25], ["H", "4c", 0, 0, 0], ["H", "16l", 0.1269, 0.6269, 0.3413]], "relaxed_in": "r²SCAN", "starting_structure": "a calculated one from the Alexandria database"}, "ground_state": {"method": "r²SCAN", "program": "our DFT code", "energy_above_hull_meV_per_atom": 0, "magnetic_order": "none"}, "notes_on_the_results": {"notes": ["The band edges are HSE06's, by our DFT code, 3.8 eV apart. Aligned by the mean electrostatic potential, HSE06's valence-band top lies 0.46 eV below r²SCAN's, and its conduction-band bottom 0.16 eV above r²SCAN's, whose gap is 3.16 eV with the supercell's settings. Unless it is said below, a deep level stays put while those edges move, so its depth changes by that edge's shift.", "The defect's levels aren't settled, since at a charge of +1 the whole cell rearranged. Started from the same rearrangement, the perfect supercell gains nothing that matters in PBEsol, so the rearrangement is the defect's own, and reaches too far for this cell.", "The study goes on without counting those runs of the defect, so none of the numbers below is settled. As the Fermi level rises through the gap, the defect's charge goes from +1 to 0, then −1. (+1/0) lies 2.24 eV above the valence-band top and 1.55 eV below the conduction-band bottom. (0/−1) lies 3.41 eV above the valence-band top and 0.38 eV below the conduction-band bottom.", "At a charge of +1, it has 4 H at 1.99 Å, where Cd had 4 H at 1.84 Å. At a charge of 0, with one unpaired electron and 88% of the atoms' spin on one Er, it has 4 H at 2.08 Å, where Cd had 4 H at 1.84 Å. At a charge of −1, with two unpaired electrons and 74% of the atoms' spin on one Er, it has 4 H at 2.09 to 2.12 Å, where Cd had 4 H at 1.84 Å.", "Formation energy, not settled: 2.54 eV with the Fermi level in mid-gap (0.65 eV at the valence-band top and 2.51 eV at the conduction-band bottom), with chemical potentials, counted from the elements at 0 K, of −1.96 eV for Er and −0.09 eV for Cd, in equilibrium with solid Cs₃CdH₅ from the Materials Project, solid Rb₃Cd₁₆ (structure by analogy), solid RbH from the Materials Project and solid ErH₃ (structure by analogy). By these energies the crystal can't form from H₂ at 1000 K and 1 bar (−0.71 eV for H), so the growth that needs the least of that gas is taken, whether or not it is the best.", "At a charge of 0 the defect can capture a hole from the valence-band top, which frees 2.24 eV. Its luminescence isn't settled, since its levels aren't, so these numbers are only for information. The atoms then move, by 3.4 amu^½ Å in mass-weighted distance, and give 0.93 eV to phonons, so the emission peaks at 1.30 eV. Of that relaxation, 0.33 eV is the correction for the cell's size, mostly for the ions' polarisation beyond it. The motion and its forces are only those within the cell. By the forces that set off that motion, the phonons' mean energy is 89 meV, and so the Huang–Rhys factor is 11. That makes the band 0.68 eV wide at half its height in the cold, and 0.70 eV at 300 K. The two states' parabolas cross 0.45 eV up, which is the classical barrier to capture without light. Any error in HSE06's gap passes into these energies.", "At a charge of +1 at least one starting structure didn't settle, or rearranged the whole cell, and is left out. The 4f electrons of Er are held in the core, so any band edge, level or trapping that they would bring is left out.", "These further numbers aren't settled. Another state at a charge of +1 isn't counted, since the whole cell rearranged. If it is counted, then by r²SCAN's own states, at +1, 0, −1, −2 and −3, (+1/0) lies 1.29 eV below the conduction-band bottom. The formation energy in mid-gap is then 2.28 eV, under the conditions of growth that favour the defect most."]}, "run_times": {"this_property": ["Our DFT code, r²SCAN single point (18 atoms, 3×3×3 k-mesh): 7 s on 4 vCPUs (Intel Xeon).", "Our DFT code, HSE06 single point with band energies (18 atoms, 16 k-points, bands at 1 k-point): 44 s on 16 vCPUs (Intel Xeon).", "Our DFT code, r²SCAN single point with band energies (18 atoms, 75 k-points, bands at 4 k-points): 11 s on 4 vCPUs (Intel Xeon).", "Our DFT code, r²SCAN DFPT Γ-point phonons, permittivity and Born charges with their ground state (18 atoms, 3×3×3 k-mesh, further k-points of its own for the field's response): 42 s on 16 vCPUs (Intel Xeon).", "pydefect, finite-size charge corrections, 28 runs: 1 to 3 s each on 4 vCPUs (AMD EPYC), summing to 55 s.", "Its runs, timed or not, include those on the perfect crystal, and any on an element, but not those behind its hull of competing phases."]}}